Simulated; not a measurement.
{"step": "the O vacancy + H₂ → 2 H on its cations", "site": "a vacancy of O", "place": "1.8 Å into the amorphous ZrO₂ from interface 1, amorphous ZrO₂ under amorphous Al₂O₃", "stack": "amorphous ZrO₂ on amorphous Al₂O₃", "series": ["the reactions of one O vacancy (at O50, a vacancy of O) in a stack of amorphous ZrO₂ on amorphous Al₂O₃, by the reagent", "the step the O vacancy + H₂ → 2 H on its cations, at the O vacancy of amorphous ZrO₂ in a stack of amorphous ZrO₂ on amorphous Al₂O₃, by its depth at interface 1, amorphous ZrO₂ under amorphous Al₂O₃"], "model": "The clean cell has 250 atoms and is 11.0 × 11.0 Å in the plane. It repeats 12 Å of amorphous ZrO₂ and 11 Å of amorphous Al₂O₃, with no vacuum. The periodic stack has 12 Å of amorphous ZrO₂ and 11 Å of amorphous Al₂O₃, with two abrupt interfaces and no hydrogen. Both glasses were melted and quenched together, with walls to keep their cations from mixing, on the learned potential NEP89, and then annealed on the learned potential PET-MAD, while a restraint kept the layers from polarising along the normal. This one was chosen from 8 that r²SCAN relaxed, by their energies, gaps, built-in fields and odd coordinations. It was made with Hf, of which Zr then replaced all. r²SCAN aged it by keeping whichever of 294 local disturbances lowered it, and relaxed its atoms and its period at a fixed area. The glass rearranged a little on that replacement, with atoms moving by up to 1.3 Å. It is one model of many possible local structures.", "method": "Plane-wave PAW DFT in our DFT code, with waves that fade out about a cutoff of 510 eV and end at 561, the one k-point (¼, ¼, ¼) and 0.01 eV of Gaussian smearing. A model of springs sketched routes for this step, with its possible partners and the sides from which they meet. PET-MAD and another learned potential followed those, and proposed 3 routes. The meta-GGA r²SCAN took a single point at each one's top, and relaxed the ends of each, with all atoms free in a fixed lattice. It ran a climbing-image nudged elastic band of five inner images on 3 of them, and the one with about the lowest top is given, with a preference for the named bonds and for low ends. The values in the screened hybrid HSE06, the double range-separated hybrid HISS, r²SCAN+rVV10 and the GGA RPBE are single points on r²SCAN's structures. The periodic images of each stage's fitted dipole are removed by this study's own model of layered dielectrics. Every functional's start, top and end were solved with a search for lower electronic states. This is one step at one site of one model, and another mechanism can be lower. The energies have no vibrations, tunnelling or temperature.", "known_errors": "Against 10 measured activation energies of H₂'s reaction with dangling bonds and of the H's loss, with zero-point terms, HSE06 was 0.35 eV off on average (16% of their size). That missed our marks, but beat predicting no change between like cases. The others' mean misses were: HISS 0.36 eV (17%), r²SCAN 0.39 eV (18%). At the Si and Ge of a channel, its barriers counted from H₂ in the gas were on average 0.33 eV too low (21%), and its energies to free an H atom 0.48 eV too high (18%). Some of the measured barriers count from H₂ dissolved in the oxide, which could move that first error by 0.1 eV (6%) either way. Those are all in Si, SiGe, SiC or SiO₂, and no other material's, passivant's or step's energy was checked. In 162 cases drawn at random, a wider search from another seed found a top over 0.1 eV lower in r²SCAN for 11, by up to 1.05 eV (65% of its barrier). In 124 cases, VASP's r²SCAN barrier on the same structures differed by 0.01 eV on average (0.9%). A site alone was relaxed once from the clean stack's structure, with no search for lower forms. ", "notes": ["The hybrids' values are single points on r²SCAN's path.", "In HSE06, HISS, r²SCAN, r²SCAN+rVV10 and RPBE the start has two electrons in the stack's own bands, or on atoms further from the site. Its energy then may depend on this thin cell, so no barrier or reaction energy uses it.", "In HSE06, HISS, r²SCAN, r²SCAN+rVV10 and RPBE the top has an electron in the stack's own bands, or on atoms further from the site. Its energy then may depend on this thin cell, so no barrier or reaction energy uses it."], "conventions": "The reaction energy is the end's less the start's. Each is this route's own local minimum, with the reactants or the products side by side, and their lowest form can lie well under it. Atoms keep their numbers in the clean stack, but for added ones and the site's own H, which follow those, and z runs across the layers. Each near atom is given in one periodic image, so a bond may cross the cell's edge. An IAO charge is an atom's charge in our DFT code's intrinsic atomic orbitals.", "bonds_in_r²SCAN": {"broken": ["Zr15–H252", "Zr22–O53", "Zr40–O111", "H251–H252"], "formed": ["Zr2–H251", "Zr2–H252", "Zr12–H252", "Zr17–H251", "Zr40–H252"]}, "eV over the neutral site alone and H₂ in the gas": {"end": {"HSE06": -1.02, "HISS": -1.21, "r²SCAN": -0.93, "r²SCAN+rVV10": -0.99, "RPBE": -0.28}}, "paths": {"r²SCAN": {"note": "These energies are of the electronic state that the band followed. With the atoms unmoved, the search for lower states lowered the top by 0.24 eV. Only the start, top and end were searched.", "distance_along_it_angstrom": [0.0, 0.93, 1.69, 2.31, 2.94, 3.74, 4.47], "uncorrected_energy_eV": [0.0], "lengths_angstrom": {"Zr2–H251": [3.41, 3.23, 3.0, 2.94, 2.73, 2.41, 2.27], "Zr2–H252": [2.66, 2.84, 3.11, 3.36, 3.16, 2.48, 1.97], "Zr12–H252": [3.41, 2.96, 2.86, 2.84, 2.58, 2.16, 1.95], "Zr15–H251": [2.33, 2.33, 1.95, 1.94, 1.95, 2.01, 2.06], "Zr15–H252": [2.24, 2.77, 2.97, 3.22, 3.27, 3.27, 3.36], "Zr17–H251": [2.52, 2.57, 2.24, 1.97, 1.98, 2.06, 2.15], "Zr22–O53": [2.6, 2.61, 2.62, 2.62, 2.82, 2.9, 3.03], "Zr40–O111": [2.59, 2.74, 2.84, 2.91, 3.05, 3.14, 3.17], "Zr40–H251": [2.89, 2.61, 2.85, 3.23, 3.24, 3.19, 3.06], "Zr40–H252": [2.79, 2.34, 2.04, 2.06, 2.06, 2.11, 2.31], "H251–H252": [0.76, 0.77, 1.32, 1.85, 1.9, 1.84, 1.85]}}}, "hydrogen's_vibrations_in_r²SCAN": {"moving_atoms_with_all_others_held": ["H251", "H252"], "harmonic_modes_per_cm": {"start": [348, 639, 736, 823, 1033, 4107], "top": ["341i", 316, 681, 739, 839, 3766], "end": [837, 924, 1020, 1305, 1357, 1639]}, "zero_point_energy_to_add_eV": {"barrier": {"H": -0.083, "D": -0.059}, "reverse_barrier": {"H": -0.046, "D": -0.032}, "reaction_energy": {"H": -0.038, "D": -0.027}}}, "electrons_in_HSE06": {"gap of amorphous ZrO₂, eV": 5.06, "start": {"iao_charges": {"H251": 0.08, "H252": -0.02, "Zr15": 1.58, "Zr17": 1.72, "Zr2": 1.63, "Zr40": 1.59}}, "top": {"iao_charges": {"H251": 0.03, "H252": -0.03, "Zr15": 1.45, "Zr17": 1.66, "Zr2": 1.61, "Zr40": 1.56}, "hirshfeld_spins": {"Zr15": 0.32, "Zr3": 0.31, "Zr37": 0.22, "Zr17": 0.12}}, "end": {"iao_charges": {"H251": -0.28, "H252": -0.23, "Zr15": 1.56, "Zr17": 1.66, "Zr2": 1.47, "Zr40": 1.63}, "localised orbitals over the valence edge of amorphous ZrO₂": [{"eV": 0.79, "spin": "both", "filling": 1.0, "largest_shares": {"H252": 0.26, "H251": 0.17, "O104": 0.08, "O221": 0.08}}]}}, "ends_in_r²SCAN": {"start": [{"atom": "H251", "bonds_angstrom": {"H252": 0.757}}, {"atom": "H252", "bonds_angstrom": {"H251": 0.757, "Zr15": 2.24}, "bond_angles_degrees": [87.5]}, {"atom": "Zr15", "bonds_angstrom": {"O103": 1.987, "O179": 1.989, "O44": 2.023, "O221": 2.119, "H252": 2.24, "O226": 2.282, "O66": 2.781}}, {"atom": "Zr17", "bonds_angstrom": {"O197": 2.014, "O201": 2.074, "O85": 2.092, "O210": 2.153, "O81": 2.242, "O93": 2.381}}, {"atom": "Zr2", "bonds_angstrom": {"O48": 1.995, "O247": 2.031, "O210": 2.04, "O226": 2.049, "O221": 2.151}}, {"atom": "Zr40", "bonds_angstrom": {"O90": 1.942, "O104": 2.071, "O89": 2.099, "O179": 2.235, "O47": 2.241, "O226": 2.35, "O111": 2.589}}], "end": [{"atom": "H251", "bonds_angstrom": {"Zr15": 2.056, "Zr17": 2.154, "Zr2": 2.265}, "bond_angles_degrees": [93.1, 101.3, 145.1]}, {"atom": "H252", "bonds_angstrom": {"Zr12": 1.946, "Zr2": 1.966, "Zr40": 2.307}, "bond_angles_degrees": [103.2, 119.6, 120.0]}, {"atom": "Zr15", "bonds_angstrom": {"O179": 2.033, "O44": 2.044, "H251": 2.056, "O103": 2.09, "O221": 2.102, "O226": 2.27, "O66": 2.739}}, {"atom": "Zr17", "bonds_angstrom": {"O197": 2.074, "O210": 2.087, "O201": 2.109, "O85": 2.132, "H251": 2.154, "O81": 2.34, "O93": 2.369}}, {"atom": "Zr2", "bonds_angstrom": {"H252": 1.966, "O210": 2.007, "O48": 2.045, "O226": 2.122, "O221": 2.185, "O247": 2.187, "H251": 2.265}}, {"atom": "Zr40", "bonds_angstrom": {"O90": 1.999, "O104": 2.045, "O89": 2.202, "O179": 2.212, "O226": 2.239, "O47": 2.257, "H252": 2.307}}]}, "near_atoms_in_r²SCAN_angstrom": {"start": {"H252": [-0.11, -0.43, 0.54], "H251": [-0.85, -0.47, 0.36], "O210": [1.13, 0.98, 1.62], "O226": [1.63, -1.63, -0.15], "O104": [1.29, 0.97, -1.57], "Zr40": [0.58, -0.9, -2.12], "O85": [-2.21, 0.87, 0.52], "O179": [-0.79, -2.3, -1.04], "Zr17": [-0.93, 1.34, 2.11], "O47": [-1.36, 0.23, -2.2], "O93": [-0.19, 2.66, 0.27], "Zr15": [-0.17, -2.65, 0.81], "Zr2": [2.37, -0.64, 1.48], "Zr23": [-1.59, 2.02, -1.22], "Zr12": [1.95, 2.22, -0.04], "O221": [0.78, -1.71, 2.46], "O66": [-2.71, -1.73, 1.47], "O48": [3.51, 0.73, 0.59], "O201": [-1.28, -0.26, 3.38], "Zr29": [-3.96, -0.27, 0.38], "O89": [-0.63, -1.99, -3.44], "O90": [1.97, -1.88, -3.05], "O103": [0.9, -4.19, 0.14], "O197": [-2.54, 2.35, 2.77], "O111": [1.01, 0.49, -4.27], "O44": [-1.49, -4.16, 1.04], "O53": [1.68, 4.22, -0.55], "O81": [-0.31, 2.68, 3.8], "O247": [3.9, -1.26, 2.66], "O245": [-1.68, -2.96, 3.6], "O82": [3.17, -3.62, 1.44], "Al156": [-1.52, -4.6, 2.8], "Al127": [-2.15, 2.97, 4.5], "Zr22": [3.09, 5.13, 1.44]}, "top, those over 0.1 Å from the start": {"H252": [0.0, 0.0, 0.0], "H251": [-0.61, -0.42, 0.2], "O90": [1.9, -1.91, -3.12], "O111": [1.03, 0.54, -4.37]}, "end, those over 0.1 Å from the start": {"H252": [1.07, 0.39, -0.01], "H251": [-0.19, -0.5, 1.01], "O210": [1.21, 1.29, 2.06], "O226": [1.61, -1.76, -0.13], "O104": [1.31, 1.08, -1.97], "Zr40": [0.61, -0.84, -1.91], "O179": [-0.87, -2.18, -0.97], "Zr17": [-0.88, 1.24, 2.08], "Zr15": [-0.24, -2.55, 0.93], "Zr2": [2.03, -0.45, 1.48], "Zr12": [1.92, 2.13, -0.16], "O221": [0.82, -1.88, 2.61], "O89": [-0.61, -1.88, -3.42], "O90": [1.9, -1.8, -3.11], "O111": [1.12, 0.67, -4.65], "O44": [-1.58, -4.09, 1.06], "O53": [1.53, 4.17, -0.78], "O247": [3.74, -1.19, 2.62], "O82": [3.18, -3.73, 1.49], "Zr22": [3.21, 5.09, 1.56]}}, "other_routes_in_r²SCAN": ["Its top lies 0.02 eV over the given one's.", "Its top lies 0.04 eV over the given one's."], "run_times": ["r²SCAN relaxation in our DFT code (250 atoms): 46 s on 16 vCPUs (AMD EPYC).", "r²SCAN single point with a search for lower states in our DFT code, 6 runs (249 to 251 atoms): 138 to 1,867 s each on 16 vCPUs (AMD EPYC, Intel Xeon).", "sketches of the reaction's routes from a model of springs: 3 s on 2 vCPUs (Intel Xeon).", "searches for saddles and their ends with a learned potential, and not DFT (251 atoms): 19 s on one shared H100.", "search of the reaction's routes with the learned potential PET-MAD (251 atoms): 983 s on 16 vCPUs (AMD EPYC).", "r²SCAN single point in our DFT code, 3 runs (251 atoms): 48 to 70 s each on 16 vCPUs (AMD EPYC, Intel Xeon).", "r²SCAN relaxation of a reaction's end in our DFT code, 7 runs (249 to 251 atoms): 96 to 516 s each on 16 vCPUs (AMD EPYC, Intel Xeon).", "r²SCAN elastic band in our DFT code, 3 runs (251 atoms): 1,139 to 2,274 s each on 16 vCPUs (AMD EPYC, AMD EPYC 9755, Intel Xeon).", "HSE06 single point with a search for lower states in our DFT code, 2 runs (251 atoms): 1,391 to 2,707 s each on 32 vCPUs (AMD EPYC 9755, Intel Xeon).", "HSE06 single point with a search for lower states in our DFT code, 4 runs (249 to 251 atoms): 52 to 103 s each on one H100.", "HISS single point with a search for lower states in our DFT code, 4 runs (250 to 251 atoms): 58 to 134 s each on one H100.", "HISS single point with a search for lower states in our DFT code, 2 runs (249 to 251 atoms): 833 to 2,197 s each on 32 vCPUs (Intel Xeon).", "RPBE single point with a search for lower states in our DFT code, 6 runs (249 to 251 atoms): 74 to 728 s each on 16 vCPUs (AMD EPYC, Intel Xeon).", "r²SCAN+rVV10 single point with a search for lower states in our DFT code, 6 runs (249 to 251 atoms): 128 to 975 s each on 16 vCPUs (AMD EPYC, Intel Xeon).", "r²SCAN displacements of hydrogen in our DFT code, 3 runs (251 atoms): 226 to 824 s each on 16 vCPUs (AMD EPYC, Intel Xeon)."]}